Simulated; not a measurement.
{"formula": "RbSb2(PO4)(SO4)2", "space_group": "P-1", "property": "Mössbauer parameters", "of": {"nucleus": "121Sb"}, "method": {"name": "r²SCAN", "program": "dft", "known_error": "In our tests its isomer shifts missed 16 measured ones by 0.5 mm/s on average, and its quadrupole couplings missed 83 measured ones of various elements, three of them Sb's, by 10% in the median."}, "notes": ["The parameters are for atoms at rest. Velocities are for the γ ray of 37.13 keV. The coupling is eQVzz, for the ground level's tabulated quadrupole moment Q of −543 mb (Stone, IAEA, INDC(NDS)-0833, 2021). A site's number counts its element's sites in the structure's order.", "The isomer shift is against InSb, from the density at the nucleus by a straight line that is fitted to the measured shifts of 16 sites. In our tests that line put InSb itself at +0.47 mm/s, and not at zero. How well it ranks similar crystals hasn't been tested.", "Spin–orbit coupling is left out, which can move the gradients at and beside Sb. In our tests it moved some heavy elements' by next to nothing, and Bi's in Bi₂Se₃ by over half.", "The remaining notes are on the crystal's structure and ground state.", "The gap in r²SCAN is typically 20 to 30% too narrow, by our tests."], "structure": {"cell": {"a": 5.193, "b": 7.995, "c": 12.93, "alpha": 82.2, "beta": 87.72, "gamma": 86.86}, "sites": [["Rb", "2i", 0.2247, 0.3336, 0.1461], ["Sb", "2i", 0.2798, 0.2352, 0.4627], ["Sb", "2i", 0.3072, 0.1939, 0.8244], ["P", "2i", 0.2338, 0.5332, 0.6397], ["S", "2i", 0.2086, 0.8882, 0.3444], ["S", "2i", 0.2409, 0.7887, 0.0292], ["O", "2i", 0.0035, 0.6983, 0.0701], ["O", "2i", 0.0126, 0.3503, 0.3633], ["O", "2i", 0.0652, 0.1066, 0.6824], ["O", "2i", 0.2123, 0.4244, 0.7474], ["O", "2i", 0.2298, 0.83, 0.4573], ["O", "2i", 0.2439, 0.954, 0.0646], ["O", "2i", 0.2493, 0.435, 0.5469], ["O", "2i", 0.266, 0.788, 0.9172], ["O", "2i", 0.3191, 0.0556, 0.317], ["O", "2i", 0.3577, 0.7637, 0.2849], ["O", "2i", 0.4685, 0.6783, 0.0795], ["O", "2i", 0.4745, 0.637, 0.6409]], "relaxed_in": "r²SCAN", "starting_structure": "a calculated one from the Materials Project"}, "values": {"sites": {"Sb1": {"isomer_shift_mm_per_s": -7.13, "quadrupole_coupling_mm_per_s": 13.24, "Vzz_1e21_V_per_m2": -30.2, "asymmetry": 0.15, "Vzz_axis": "at 46° to its shortest bond (to O)"}, "Sb2": {"isomer_shift_mm_per_s": -8.19, "quadrupole_coupling_mm_per_s": 11.23, "Vzz_1e21_V_per_m2": -25.6, "asymmetry": 0.14, "Vzz_axis": "at 28° to its shortest bond (to O)"}}, "mean_isomer_shift_mm_per_s": -7.66}, "ground_state": {"method": "r²SCAN", "program": "dft", "energy_above_hull_meV_per_atom": 0, "magnetic_order": "none"}, "notes_on_the_results": {"notes": ["By Löwdin's projections, Sb1's valence shell holds 1.78 s and 1.62 p electrons, of which the p orbital along the axis of Vzz holds 0.70 electrons, and the two across it 0.46 each on average; Sb2's valence shell holds 1.82 s and 1.58 p electrons, of which the p orbital along the axis of Vzz holds 0.65 electrons, and the two across it 0.47 each on average. These counts move charge from anions to cations, so they compare only between sites with like neighbours, and to about 0.03 electron. In our tests such counts followed large changes of a gradient, but not always those of about 10%. In a few test crystals an s electron was worth about −19 mm/s of shift, and a p electron +1."]}, "run_times": {"this_property": ["r²SCAN single point with electric field gradients (36 atoms, 84 k-points): 19 s on 16 vCPUs (AMD EPYC).", "r²SCAN single point (36 atoms, 84 k-points): 35 s on 16 vCPUs (AMD EPYC).", "Together these used 14 vCPU-minutes."]}}